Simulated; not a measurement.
{"formula": "GeO2", "space_group": "Ima2", "property": "large polarons", "method": {"name": "r²SCAN, by Fröhlich's model and Feynman's solution of it, from the band masses, the Born charges and the vibrations at Γ", "program": "dft", "known_error": "In our tests on six simple semiconductors and halides, the electrons' coupling lay within 20% of the value that follows from measurements in five (listed by Devreese, arXiv:cond-mat/0004497) and was half of it in CuCl (whose measured phonon we took from memory), and holes, edges of d or f bands and compounds of Pb, Bi or Po weren't tested."}, "notes": ["Masses are in electron masses, at the polar phonons' energy from each band edge, and α is the Fröhlich coupling. The model leaves out short-range forces, which can trap a carrier whatever its α.", "Here k is in the reciprocal vectors of the cell that is given.", "The remaining notes are on the crystal's structure and ground state.", "The gap in r²SCAN is typically 20 to 30% too narrow, by our tests."], "caution": "Some of these results are doubtful; see the notes after them.", "structure": {"cell": {"a": 10.893, "b": 8.327, "c": 5.086}, "sites": [["Ge", "8c", 0.105, 0.139, 0], ["O", "4a", 0, 0, 0.1136], ["O", "4b", 0.25, 0.0585, 0.0655], ["O", "8c", 0.0853, 0.1785, 0.6659]], "relaxed_in": "r²SCAN", "starting_structure": "a calculated one from the Alexandria database"}, "values": {"electron_frohlich_coupling": 2.04, "electron_polaron_binding_meV": 141, "electron_polaron_mass_m_e": 0.76, "hole_frohlich_coupling": 7.63, "hole_polaron_binding_meV": null, "hole_polaron_mass_m_e": null, "mean_longitudinal_polar_phonon_meV": 67}, "ground_state": {"method": "r²SCAN", "program": "dft", "energy_above_hull_meV_per_atom": 96, "magnetic_order": "none"}, "notes_on_the_results": {"notes": ["ε∞ is 2.30 and ε₀ is 4.14, and 1/ε∞ − 1/ε₀, as a mean over directions, is 0.192. The longitudinal polar modes that screen most lie between 31 and 123 meV. One mean stands for them only roughly.", "Electrons, at Γ: the conductivity mass is 0.51, and α uses ⟨√m⟩² = 0.51. Summed over the polar modes, α is 2.04, and with a mean phonon of 67 meV the length √(ħ/2mω) is 10.5 Å. The polaron is bound by 141 meV, and its mass is 0.76.", "Holes, at the zone-boundary point k = (0, 0.5, 0.5): the conductivity mass is 6.5, and α uses ⟨√m⟩² = 7.2. Summed over the polar modes, α is 7.63, and with a mean phonon of 67 meV the length √(ħ/2mω) is 2.8 Å. The polaron is bound by 609 meV, and its mass is 260. The polaron's binding and mass count as no value, since so strongly coupled a carrier may well trap itself and hop, which a large polaron's model doesn't describe.", "The remaining notes are on the crystal's structure and ground state.", "The crystal lies 96 meV per atom above another structure of this formula, one from the Materials Project in space group P4_2/mnm."]}, "run_times": {"this_property": ["r²SCAN DFPT Γ-point phonons, permittivity and Born charges with their ground state (12 atoms, 45 k-points, further k-points of its own for the field's response): 14 s on 16 vCPUs (AMD EPYC).", "r²SCAN single point with band energies, 4 runs (12 atoms, 45 k-points): from 11 s (bands at 5 k-points) to 47 s (bands at 49 k-points) on 4 vCPUs (Intel Xeon), summing to 84 s.", "r²SCAN single point with band energies (12 atoms, 45 k-points, bands at 105 k-points): 11 s on 16 vCPUs (Intel Xeon).", "Together these used 12 vCPU-minutes."]}}